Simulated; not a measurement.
{"formula": "Ba3Sr4O7", "space_group": "Immm", "property": "point defect", "of": {"defect": "K on Ba's site", "site": ["Ba", "4i", 0, 0, 0.1451]}, "method": {"name": "r²SCAN supercell at one k-point, searched from several starting structures in PBEsol, relaxed in VASP, given its energies by single points in our DFT code, corrected for its size, and set against HSE06's band edges", "program": "VASP 6.6.1 for the supercells' structures, with our DFT code for their energies, our DFT code for the band edges and the permittivity, and pydefect 0.10.1 for the correction", "known_error": "Twenty-four acceptors' levels were 0.26 eV from measured ones on average, and mostly too deep, and localised holes were up to 0.8 eV too deep; formation energies were 0.5 eV off for Schottky and Frenkel pairs, nearly all in halides, and a like calculation of neutral oxygen vacancies was 0.8 eV off. All those tests but the oxygen vacancies' had VASP's energies for the supercells, and not our DFT code's. The cells weren't relaxed again in our DFT code, which would usually change the energies only slightly. A capture's relaxation and emission peak are more sensitive to that."}, "notes": ["Charges from +1 to −1 were calculated, in a supercell of 84 atoms whose images lie 11.3 Å apart. There, at one mean-value k-point, away from Γ, VASP relaxed eleven defect structures with PBEsol, and then, with r²SCAN, the best at each charge that the defect held. A relaxation stops, often at its first step in the second functional, once it is predicted to gain under 4 meV more in the first or 8 meV in the second, and that gain is counted. One that runs out of steps may have up to 50 meV left. The size correction (after Kumagai and Oba) uses a static permittivity of 28 to 43 by axis. Of two sites it is on the one that is lowest at a charge of −1, by 0.07 eV in PBEsol. Its other charges were started only there, and on another site its levels may differ.", "The remaining notes are on the crystal's structure and ground state.", "The gap in r²SCAN is typically 20 to 30% too narrow, by our tests."], "caution": "Some of these results are doubtful; see the notes after them.", "values": {"host_band_gap_eV": 3.86, "stable_charges": null, "transition_levels": [{"charges": "0/-1", "above_valence_band_eV": null, "below_conduction_band_eV": null}], "formation_energy_with_fermi_level_at_valence_band_top_eV": {"+1": null, "0": 0.62, "-1": 1.21}, "formation_energy_with_fermi_level_in_mid_gap_eV": -0.72, "growth_for_these_energies": {"favours_the_defect": "most", "chemical_potentials_from_elements_at_0_K_eV": {"K": -1.26, "Ba": -4.42}, "in_equilibrium_with": ["the phases into which the crystal would decompose, in its place", "solid BaO from the Materials Project", "solid K₂O₂ from the Materials Project"]}, "unpaired_electrons": {"0": 1, "-1": 0}, "capture_of_a_carrier": {"charge_before": 0, "captures": "electron", "zero_phonon_line_eV": 3.26, "relaxation_energy_eV": 0.76, "mean_phonon_energy_meV": 41, "huang_rhys_factor": 18.5, "classical_barrier_to_nonradiative_capture_eV": 2.07, "emission_peak_if_radiative_eV": 2.51, "emission_width_at_300_K_eV": 0.51}}, "structure": {"cell": {"a": 3.763, "b": 5.336, "c": 26.466}, "sites": [["Ba", "2a", 0, 0, 0], ["Ba", "4i", 0, 0, 0.1451], ["Sr", "4i", 0, 0, 0.2852], ["Sr", "4i", 0, 0, 0.4282], ["O", "2d", 0.5, 0, 0.5], ["O", "4j", 0.5, 0, 0.0735], ["O", "4j", 0.5, 0, 0.2221], ["O", "4j", 0.5, 0, 0.3597]], "relaxed_in": "r²SCAN", "starting_structure": "a calculated one from the Materials Project"}, "ground_state": {"method": "r²SCAN", "program": "our DFT code", "energy_above_hull_meV_per_atom": 36, "magnetic_order": "none"}, "notes_on_the_results": {"notes": ["Aligned by the mean electrostatic potential, HSE06's valence-band top lies 0.75 eV below r²SCAN's, and its conduction-band bottom 0.33 eV above r²SCAN's, whose gap is 2.78 eV with the supercell's settings. Unless it is said below, a deep level stays put while those edges move, so its depth changes by that edge's shift.", "The formation energies and levels are from single points in our DFT code with r²SCAN, at the same k-point, on the structures that VASP relaxed: the perfect cell's and the defect's at charges of +1 and −1, and also as the trapped hole distorts it. The elements' energies are our DFT code's too, as the chemical potentials are. The structures, the spins, the orbitals that decide which states count and the relaxation that follows a capture are VASP's. So are r²SCAN's own gap and band edges above, and the energy by which the perfect crystal traps a carrier, which therefore compares only roughly with the energies here.", "At the level (0/−1) the hole is localised on a pair of O that were 5.30 Å apart. Its energy is taken from the orbital that it empties, in the distorted cell with that orbital filled, since r²SCAN would spread it out, and moves with the valence-band top from r²SCAN to HSE06. It isn't known whether the defect can turn positive, since no starting structure put a second hole into the first one's distortion.", "At a charge of −1, it has 6 O at 2.72 to 2.84 Å, where Ba had 6 O at 2.67 to 2.77 Å. At a charge of 0 the defect has the localised hole. It is shared by two O, which close from 5.30 to 5.13 Å and hold 56% and 23% of its orbital.", "At a charge of +1 it or the atoms near it can rearrange, but the best such structure that was found didn't come out stable: it has 5 O at 2.44 to 2.97 Å, where Ba had 6 O at 2.67 to 2.77 Å (of which 1 O is now 2.99 Å away), and lies 0.4 Å off the site, and one O atom has moved 2.1 Å off its site, and two O have formed a bond of 1.51 Å.", "These energies put the crystal 36 meV per atom above its competing phases of other formulas, so it is taken as level with them, which narrows the chemical potentials' range or fixes them.", "At a charge of 0 the defect can capture an electron from the conduction-band bottom, which frees 3.26 eV. The atoms then move, by 2.3 amu^½ Å in mass-weighted distance, and give 0.76 eV to phonons, so the emission peaks at 2.51 eV. Of that relaxation, 0.38 eV is the correction for the cell's size, mostly for the ions' polarisation beyond it. The motion and its forces are only those within the cell. By the forces that set off that motion, the phonons' mean energy is 41 meV, and so the Huang–Rhys factor is 18. That makes the band 0.42 eV wide at half its height in the cold, and 0.51 eV at 300 K. The two states' parabolas cross 2.1 eV up, which is the classical barrier to capture without light. Any error in HSE06's gap passes into these energies. Stiff modes rule the phonons' mean energy, so the Huang–Rhys factor is a lower bound. In our tests in GaN, this method's emission peaks were 0.15 to 0.9 eV too low.", "By this method a hole also traps itself in the perfect crystal, by 0.36 eV, so no more than the rest of its depth binds it to the defect.", "O₂ is taken as no richer than at 1000 K and 1 bar, and all else is at 0 K. With the Fermi level less than 2.64 eV below the conduction-band bottom its energy is below zero, so it would form until it had pushed the Fermi level back.", "Only the nearest neighbours are listed, so longer bonds may be left out. HSE06 often makes so wide a gap too narrow, by a few tenths of an eV or, in the widest, by over 2 eV, so levels may lie further from one edge or both than is given, and one just inside the true gap may be missed. The edges' error also passes into the formation energies of charged states, and of those with a shallow or localised carrier.", "With two or more holes, this defect may have a lower structure than the search found, since two O atoms can then bond, and not every pair was tried. So the values that this is likeliest to change aren't given, and the others are for the structures that were found."]}, "run_times": {"this_property": ["Our DFT code, r²SCAN single point, 5 runs: from 7 s (14 atoms, 48 k-points) to 76 s (84 atoms, 1 k-point, charged cell) on 4 vCPUs (Intel Xeon), summing to 3.4 min.", "Our DFT code, HSE06 single point with band energies (14 atoms, 49 k-points, bands at 3 k-points): 86 s on 16 vCPUs (AMD EPYC).", "Our DFT code, r²SCAN single point with band energies, 2 runs (14 atoms, 120 k-points): 12 s (bands at 4 k-points) and 27 s (bands at 16 k-points) on 4 vCPUs (Intel Xeon).", "Our DFT code, r²SCAN DFPT Γ-point phonons, permittivity and Born charges with their ground state (14 atoms, 49 k-points, further k-points of its own for the field's response): 91 s on 4 vCPUs (Intel Xeon 6975P-C).", "pydefect, finite-size charge corrections, 18 runs: 2 to 7 s each on 4 vCPUs, summing to 58 s.", "Its runs, timed or not, include those on the perfect crystal, and any on an element, but not those behind its hull of competing phases."]}}